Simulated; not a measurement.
{"formula": "Sr3Cr2MoO9", "space_group": "P-3m1", "property": "effective masses", "method": {"name": "r²SCAN+U without spin–orbit coupling or phonons, as the bare bands' conductivity masses, averaged over each edge's carriers at 300 K", "program": "The DFT code and BoltzTraP2 26.3.1"}, "notes": ["A carrier's mass is the harmonic mean over directions.", "The distance to the next band is the least at one k-point, among the states within 0.1 eV of the edge.", "The moments are held in their order, which a real crystal may have lost at 300 K. Another order, even of nearly the same energy, can halve or double a heavy mass.", "These masses can depend strongly on the U, and with the same U two codes differed by a quarter in one of our tests. Real carriers in such a crystal may hop as small polarons, which are left out.", "The remaining notes are on the crystal's structure and ground state.", "In our tests on oxides, the gap in r²SCAN with a U missed measured ones by 0.5 eV on average, and was about as often too wide as too narrow.", "r²SCAN+U can choose the wrong magnetic order, or give one to a crystal that really has none."], "caution": "Some of these results are doubtful; see the notes after them.", "values": {"electron_mass_mₑ": 2.7, "electron_masses_by_direction_mₑ": {"in the ab plane": 1.9, "along c": 14}, "electron_density_of_states_mass_mₑ": 5.7, "effective_density_of_conduction_states_at_300_K_per_cm3": 3.4e+20, "conduction_bottom_at": "A", "distance_to_the_next_conduction_band_of_its_spin_eV": 0.08, "hole_mass_mₑ": 4.0, "hole_masses_by_direction_mₑ": {"in the ab plane": 3.1, "along c": 8.9}, "hole_density_of_states_mass_mₑ": 13, "effective_density_of_valence_states_at_300_K_per_cm3": 1.2e+21, "valence_top_at": "L", "distance_to_the_next_valence_band_of_its_spin_eV": 0.04}, "structure": {"cell": {"a": 5.507, "c": 6.773}, "sites": [["Sr", "1a", 0, 0, 0], ["Sr", "2d", "1/3", "2/3", 0.3117], ["Cr", "2d", "1/3", "2/3", 0.8397], ["Mo", "1b", 0, 0, 0.5], ["O", "3e", 0.5, 0, 0], ["O", "6i", 0.1638, 0.8362, 0.6627]], "relaxed_in": "r²SCAN+U (U = 1 eV on Cr and 2.7 eV on Mo)", "starting_structure": "a calculated one from the Alexandria database"}, "ground_state": {"method": "r²SCAN+U", "program": "dft", "energy_above_hull_meV_per_atom": 0, "magnetic_order": "antiferromagnetic"}, "notes_on_the_results": {"notes": ["The gap of these bands, 1.44 eV, is well under HSE06's, 2.40, but HSE06 can overstate the gaps of such compounds, so either may be the nearer."], "on_the_method": {"known_error": "We have no test on magnets or on bands as narrow as its holes', whose masses depend strongly on the functional and the U, and whose real carriers often hop as small polarons."}}, "run_times": {"this_property": ["r²SCAN+U single point with band energies, 6 runs (15 atoms, 288 k-points, spin-polarised): from 15 s (bands at 10 k-points) to 58 s (bands at 320 k-points) on 16 vCPUs (AMD EPYC), summing to 3.9 min.", "BoltzTraP2, band interpolation and Boltzmann transport (15 atoms, 12 bands, 496 irreducible k-points): 22 s on 4 vCPUs (AMD EPYC).", "Together these used 64 vCPU-minutes."]}}